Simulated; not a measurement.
{"formula": "MgTeO4", "space_group": "Pbcn", "property": "relaxed structure and formation energy", "method": {"name": "r²SCAN", "program": "our DFT code", "known_error": "On oxides and halides in our tests, it missed measured formation enthalpies by 0.07 eV per atom and volumes by 1% on average. Its competing phases and elements may have used any of our builds. Put on one zero, their energies agreed within 0.13 meV per atom in nine of ten, but about one magnetic run in fifty ended in another state."}, "notes": ["A learned potential took the relaxation's first steps, and DFT finished it. No distortion of lower symmetry was looked for, except any that an order of spins or orbitals brings, so the crystal may be unstable against one.", "The values with spin–orbit coupling rest on a further run, with no atom moved. All the others leave it out. In our tests on six compounds, our DFT code and VASP differed by 0.01 eV per atom on average in the coupling's effect on the formation energy.", "The hull is built from a list of measured and predicted phases of these elements, in the same method. Most of those were relaxed by a learned potential and then loosely by DFT, which in a few left the potential's cell as it was.", "A label such as O1 counts that element's sites, in the structure's order.", "The formation energy is relative to hcp Mg, trigonal Te and O₂ molecules.", "The gap in r²SCAN is typically 20 to 30% too narrow, by our tests."], "structure": {"cell": {"a": 4.657, "b": 11.904, "c": 4.932}, "sites": [["Mg", "4c", 0, 0.174, 0.25], ["Te", "4c", 0, 0.4231, 0.25], ["O", "8d", 0.2277, 0.4515, 0.5764], ["O", "8d", 0.2301, 0.3153, 0.0922]], "relaxed_in": "r²SCAN", "before_relaxation": {"source": "a guess, made by putting other elements into another crystal's structure, and relaxing or resizing it with learned potentials", "space_group": "Pbcn", "cell": {"a": 4.69, "b": 11.882, "c": 4.929}, "sites": [["Mg", "4c", 0, 0.173, 0.25], ["Te", "4c", 0, 0.4221, 0.25], ["O", "8d", 0.2276, 0.4517, 0.5776], ["O", "8d", 0.2307, 0.3139, 0.0907]]}}, "values": {"formation_energy_eV_per_atom": -1.74, "energy_above_hull_meV_per_atom": 35, "cohesive_energy_eV_per_atom": 4.3, "band_gap_eV": 2.75, "gap_is_direct": false, "least_direct_gap_eV": 2.8, "density_g_per_cm3": 5.25, "volume_Å3_per_atom": 11.39, "magnetic_order": "none", "formation_energy_with_spin_orbit_eV_per_atom": -1.729, "band_gap_with_spin_orbit_eV": 2.75, "least_direct_gap_with_spin_orbit_eV": 2.8, "dimensions_of_bonding": 3, "is_polar": false, "nearest_neighbours_Å": {"Te–O": 1.84, "Mg–O": 2.11}, "neighbours": {"Mg": "6 O (2 at 2.11 and 4 at 2.14 Å) [MgO₆ octahedron, angles 76 to 96°]", "Te": "6 O (2 at 1.84, 2 at 1.96 and 2 at 2.02 Å) [TeO₆ octahedron, angles 79 to 99°]", "O1": "2 Te at 1.96 and 2.02 Å and 1 Mg at 2.14 Å", "O2": "1 Te at 1.84 Å and 2 Mg at 2.11 and 2.14 Å"}, "shortest_distances_of_other_pairs_Å": {"Mg–Mg": 3.84}, "lowest_mixture_of_other_formulas": [{"formula": "Mg2TeO5", "space_group": "C2/c", "share_of_atoms": 0.667, "formation_energy_eV_per_atom": -2.116, "structure_is_from": "Alexandria"}, {"formula": "TeO3", "space_group": "R-3c", "share_of_atoms": 0.333, "formation_energy_eV_per_atom": -0.932, "structure_is_from": "the Materials Project"}], "energy_above_that_mixture_meV_per_atom": -19}, "notes_on_the_results": {"notes": ["Through its 6 O, Mg shares an edge with 1 Te, and corners with 4 Mg (Mg–O–Mg 130°) and 6 Te. Through its 6 O, Te shares edges with 1 Mg and 2 Te, and corners with 6 Mg.", "The crystal lies 35 meV per atom above another structure of this formula, one from the Materials Project in space group P2/c. That structure has a formation energy of −1.775 eV per atom and 11.0 Å³ per atom, and is listed with 12 atoms in its primitive cell. On its own mesh of k-points, that structure's gap is 2.5 eV in r²SCAN.", "The relaxed crystal is itself among the listed phases, one built by analogy with a form of CaTeO₄.", "No moments survive from a start with parallel spins.", "The band gap is indirect, from a point near k = (0.43, 0, 0) to Γ. The least direct gap lies at Γ. Here k is in the reciprocal axes of the conventional cell."]}, "run_times": {"relaxation_and_ground_state": ["The learned potential PET-MAD, first guess at the structure, which DFT may not use (24 atoms): 16 s on 4 vCPUs (AMD EPYC).", "Our DFT code, r²SCAN single point, 3 runs (24 atoms): from 15 s (24 k-points) to 27 s (32 k-points, spin-polarised) on 4 vCPUs (Intel Xeon), summing to 68 s.", "Our DFT code, r²SCAN relaxation (24 atoms, 32 k-points, 6 steps): 9 s on 16 vCPUs (Intel Xeon).", "Our DFT code, r²SCAN single point with band energies (24 atoms, 32 k-points, bands at 70 k-points): 8 s on 16 vCPUs (AMD EPYC).", "Our DFT code, r²SCAN single point with band energies (24 atoms, 32 k-points, bands at 11 k-points): 14 s on 4 vCPUs (Intel Xeon).", "Our DFT code, r²SCAN+SOC single point with band energies (24 atoms, 24 k-points, bands at 13 k-points): 12 s on 16 vCPUs (AMD EPYC).", "Together these used 14 vCPU-minutes."]}}